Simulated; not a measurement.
{"formula": "Sr2CaTe3", "space_group": "P-3m1", "property": "effective masses", "method": {"name": "r²SCAN+rVV10 without spin–orbit coupling or phonons, as the bare bands' conductivity masses, averaged over each edge's carriers at 300 K", "program": "The DFT code and BoltzTraP2 26.3.1", "known_error": "In our tests against HSE06 with spin–orbit coupling, r²SCAN's mean masses were 8% off for the electrons of 12 semiconductors and 13% off for the holes of nine, which were mostly too light."}, "notes": ["A carrier's mass is the harmonic mean over directions.", "The distance to the next band is the least at one k-point, among the states within 0.1 eV of the edge.", "Spin–orbit coupling on its heavy atoms can change the masses markedly.", "The remaining notes are on the crystal's structure and ground state.", "The gap in r²SCAN+rVV10 is typically 20 to 30% too narrow, by our tests.", "With spin–orbit coupling a gap in r²SCAN+rVV10 is usually too narrow, so it needn't be nearer the real one than the gap without."], "values": {"electron_mass_mₑ": 0.36, "electron_density_of_states_mass_mₑ": 0.92, "effective_density_of_conduction_states_at_300_K_per_cm3": 2.2e+19, "conduction_bottom_at": "M", "distance_to_the_next_conduction_band_eV": 1.37, "hole_mass_mₑ": 0.64, "hole_masses_by_direction_mₑ": {"in the ab plane": 0.65, "along c": 0.62}, "hole_density_of_states_mass_mₑ": 0.96, "effective_density_of_valence_states_at_300_K_per_cm3": 2.3e+19, "valence_top_at": "Γ", "distance_to_the_next_valence_band_eV": 0.0}, "structure": {"cell": {"a": 4.637, "c": 11.369}, "sites": [["Sr", "2d", "1/3", "2/3", 0.3283], ["Ca", "1a", 0, 0, 0], ["Te", "1b", 0, 0, 0.5], ["Te", "2d", "1/3", "2/3", 0.8442]], "relaxed_in": "r²SCAN+rVV10", "starting_structure": "a calculated one from the Open Quantum Materials Database"}, "ground_state": {"method": "r²SCAN+rVV10", "program": "dft", "energy_above_hull_meV_per_atom": 6, "magnetic_order": "none"}, "run_times": {"this_property": ["r²SCAN+rVV10 single point with band energies (6 atoms, 50 k-points, bands at 31 k-points): 10 s on 4 vCPUs (AMD EPYC).", "r²SCAN+rVV10 single point with band energies, 5 runs (6 atoms, 50 k-points): from 8 s (bands at 175 k-points) to 16 s (bands at 257 k-points) on 16 vCPUs (AMD EPYC), summing to 52 s.", "BoltzTraP2, band interpolation and Boltzmann transport (6 atoms, 5 bands, 677 irreducible k-points): 19 s on 4 vCPUs (AMD EPYC).", "Together these used 16 vCPU-minutes."]}}